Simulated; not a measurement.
{"formula": "LaPt2As2", "space_group": "P4/nmm", "property": "Bader charges", "method": {"name": "r²SCAN, with Bader's analysis of the density", "program": "our DFT code", "known_error": "In our tests on over 100 crystals, our DFT code's and VASP's mean charges of an element differed by 0.01 e in the median, and by about 0.3 e at most, in perchlorates, where our DFT code's match a calculation with all the electrons."}, "notes": ["Sites are numbered by element in the order of the structure's list, and are given only where an element's atoms differ by 0.05 e or more.", "A Bader charge is not an oxidation state: in a salt it's usually smaller, and in an alloy it also counts how the atoms share the space.", "Our own script averages the atoms' charges, and gives any maximum of the density on a bond between two like atoms of a non-metal or metalloid to those atoms.", "Electrons between the atoms, as in an electride, count as an atom's unless the density has a maximum there.", "The values leave out spin–orbit coupling."], "values": {"mean_charges_e": {"La": 1.68, "Pt": -0.76, "As": -0.08}, "charges_of_unlike_sites_e": {"Pt1": -0.7, "Pt2": -0.82}, "mean_basin_volumes_Å3": {"La": 21.1, "Pt": 21.4, "As": 17.5}}, "structure": {"origin_choice": 2, "cell": {"a": 4.507, "c": 9.755}, "sites": [["La", "2c", 0.25, 0.25, 0.2481], ["Pt", "2a", 0.75, 0.25, 0], ["Pt", "2c", 0.25, 0.25, 0.6162], ["As", "2b", 0.75, 0.25, 0.5], ["As", "2c", 0.25, 0.25, 0.8708]], "relaxed_in": "r²SCAN", "starting_structure": "a calculated one from the Alexandria database"}, "ground_state": {"method": "r²SCAN", "program": "our DFT code", "energy_above_hull_meV_per_atom": 70, "magnetic_order": "none"}, "run_times": {"this_property": ["Our DFT code, r²SCAN single point with Bader charges (10 atoms, 432 k-points): 52 s on 4 vCPUs (Intel Xeon)."]}}